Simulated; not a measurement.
{"step": "CH2CHCH2* → CH2CCH2* + H*", "face": "NiSi₂(111)", "about": "Part of a network of reactions for the thermal atomic layer deposition of NiSi2 on itself. The slab was cut from the crystal at rev-vdW-DF2's lattice (a = 5.437 Å), and is 10.9 Å thick, with its lowest 50% of atoms held and Si outermost. In rev-vdW-DF2 it had the lowest surface energy of 18 endings of 9 low-index faces that aren't polar, each in its smallest cell, at chemical potentials midway between those of the film's equilibria with its two neighbouring solids. In rev-vdW-DF2's tests of this slab with Cl, CO and an adatom, a finer k-mesh than the energies' moved an energy of adsorption by up to 0.02 eV (2.5%), a wider cell (where the site was the same) by 0.009 eV (1.1%), and more held layers by 0.01 eV (1.2%), where the percentages are of those energies' mean size.", "method": "Plane-wave PAW DFT in our DFT code. rev-vdW-DF2 made the structures and vibrations, from starts that learned potentials proposed, and r²SCAN+rVV10, optB88-vdW and RPBE are single points on those structures. optB88-vdW is close kin to rev-vdW-DF2, so their agreement shows little, and RPBE has no dispersion, so it binds large fragments too weakly. A star marks what is adsorbed. Each fragment is alone in its cell on a clean face, where a film that grows is crowded and rough. Energies are electronic, with no zero-point energy unless they say so. The slab is Ni36Si72, with its lowest 54 atoms held, in a cell of 1.15 nm² by 27.5 Å, with a dipole correction. Its k-mesh is 2×2 shifted for structures and 3×3 shifted for energies, which are extrapolated from a Gaussian smearing of 0.2 eV. Each energy had a search for lower electronic states. rev-vdW-DF2's also tested for a magnet, and the other methods have spin only where it found one. Wavenumbers are with the slab held still, so by the reduced mass the stretch of a bond to one of its atoms is too low, by up to about half where that atom is much the lighter. Reactants and products are each at their lowest found, and apart, from runs that aren't among those timed here. Atoms count as bonded within 1.22 times the sum of their covalent radii plus 0.1 Å, and hollows of different stacking aren't told apart.", "search": "The learned potential PET-MAD began 18 scans and 40 guesses with the bonds half made, and refined the lowest, which it also tried at 24 other places. Another learned potential climbed from 32 copies of the lowest tops. DFT tried 1 of the lowest paths, and a lower one may exist. Moves between sites and conformers are taken to be faster than the step. One calculator jumped between all these structures, which is the likely cause of any warning on its trajectory's energy.", "known_errors": ["Against 15 barriers of small molecules on Ru, Rh, Ir and NiAl, derived from measurements (three are those of functionals that match molecular beams, one of them RPBE), the mean absolute error was 0.41 eV (46% of the mean size) in rev-vdW-DF2, 0.50 (55%) in r²SCAN+rVV10, 0.35 (39%) in optB88-vdW and 0.16 (18%) in RPBE. On average rev-vdW-DF2 put the 7 from the gas 0.56 eV (77%) too low, the 5 splittings on the surface 0.29 eV (31%) too low and the 3 recombinations 0.28 eV (22%) too high. In rev-vdW-DF2, 29 differences between them of over 0.2 eV (0.87 on average) were 58% off, and 86% had the right sign. So rev-vdW-DF2 missed our pass mark (0.2 eV and 25%, with differences under 50% off and 85% right in sign). RPBE met it. Trends between faces are barely tested. No measured case had a halogen, a precursor or a large ligand, or was on Mo or a silicide.", "A random 162 steps were searched again on PET-MAD alone, about three times as hard and from another seed. In rev-vdW-DF2 its top was over 0.1 eV lower (about 14% of a typical barrier) in 24, and that much higher in 11. Only 10 of the lower ones were converged saddles that lead to the products, and those were at most 0.5 eV lower.", "As a test of the program alone, VASP made r²SCAN+rVV10 single points on the same structures for 1099 steps of smaller fragments without spin. Its barriers differed from our DFT code's by a mean 0.004 eV (0.6% of their mean size), and by at most 0.03."], "outcome": "The top is a saddle that was converged on DFT's forces, with a negative curvature along its mode. DFT relaxations from its two sides gave the structures before and after it. Those could stop at 0.05 eV/Å, so either may be a shelf and no true minimum.", "top_above_the_reactants_eV": {"rev-vdW-DF2": 1.29, "r²SCAN+rVV10": 1.21, "optB88-vdW": 1.4, "RPBE": 1.42, "range": "0.21 eV, 16% of their mean size (0.19 eV without RPBE)"}, "reaction_energy_eV": {"rev-vdW-DF2": 0.18, "r²SCAN+rVV10": 0.05, "optB88-vdW": 0.23, "RPBE": 0.29, "range": "0.24 eV, 128% of their mean size (0.18 eV without RPBE)", "signs": "agree"}, "rates": {"about": "By transition-state theory, at kT/h over the highest in free energy of the top and the two sides, with no tunnelling, diffusion or count of equivalent paths. Where two fragments meet, a constant is per site, and is to be multiplied by both coverages. The adsorbate's atoms vibrate harmonically on a rigid slab, with imaginary modes and those under 50 cm⁻¹ raised to that, which understates the entropy of what is loosely bound.", "°C": [200, 300, 400], "forward": {"rev-vdW-DF2_zero_point_change_to_the_top_eV": -0.17, "rev-vdW-DF2_prefactor_over_the_top_at_300_°C_per_s": "1.9e+13", "log10_rate_constant_per_s": {"rev-vdW-DF2": [1.3, 3.5, 5.0], "r²SCAN+rVV10": [2.2, 4.2, 5.6], "optB88-vdW": [0.1, 2.5, 4.2], "RPBE": [0.0, 2.4, 4.1], "range": [2.2, 1.8, 1.5], "range_without_RPBE": [2.1, 1.7, 1.4]}}, "backward": {"rev-vdW-DF2_zero_point_change_to_the_top_eV": -0.05, "rev-vdW-DF2_prefactor_over_the_top_at_300_°C_per_s": "1.3e+13", "log10_rate_constant_per_s": {"rev-vdW-DF2": [1.8, 3.8, 5.2], "r²SCAN+rVV10": [1.2, 3.3, 4.8], "optB88-vdW": [1.1, 3.2, 4.8], "RPBE": [1.5, 3.6, 5.1], "range": [0.7, 0.6, 0.4], "range_without_RPBE": [0.7, 0.6, 0.4]}}}, "in_rev-vdW-DF2": {"apart": {"CH2CHCH2*": "C to 1 Si (×3)", "CH2CCH2*": "C to 1 Si (×2); C to 1 Ni and 1 Si", "H*": "H to 1 Si"}, "along_the_path": {"before": {"eV_against_the_top_on_the_structures_mesh": -0.84, "parting_C4–H5_Å": 1.1, "bonded": "C to 1 Si (×2); C to 1 Ni"}, "top": {"eV_against_the_top_on_the_structures_mesh": 0.0, "parting_C4–H5_Å": 1.73, "bonded": "C to 1 Si (×2); C to 1 Ni and 1 Si; H to 1 Si"}, "after": {"eV_against_the_top_on_the_structures_mesh": -0.22, "parting_C4–H5_Å": 2.62, "bonded": "C to 1 Si (×2); C to 1 Ni; H to 1 Si"}}, "at_the_top": {"bonds_to_the_slab_Å": {"C1–Si(s)": [1.96], "C4–Ni(s)": [1.97], "C4–Si(s)": [2.37], "H5–Si(s)": [1.57], "C6–Si(s)": [1.96]}, "own_bonds_Å": {"C1–H2": 1.1, "C1–H3": 1.1, "C1–C4": 1.49, "C4–C6": 1.49, "C6–H7": 1.1, "C6–H8": 1.1}, "bader_charge_e": -1.68, "bader_charges_e": {"C1": -0.56, "H2": 0.05, "H3": 0.03, "C4": -0.27, "H5": -0.45, "C6": -0.57, "H7": 0.03, "H8": 0.05}, "work_function_eV": {"clean": 4.74, "with_it": 4.25}, "d_band_centre_of_the_bonded_atoms_when_clean_eV": -2.67, "largest_move_of_a_slab_atom_Å": 0.11, "wavenumbers_cm-1": "815i 144 171 239 391 435 472 593 653 673 707 900 952 1030 1045 1123 1180 1367 1378 1737 2928 2933 2988 2990", "structure_Å": "C1 0.00 0.00 1.69; H2 -0.72 0.81 1.88; H3 0.07 -0.65 2.57; C4 1.30 0.50 1.16; H5 1.30 2.18 1.58; C6 2.59 0.00 1.68; H7 2.52 -0.66 2.57; H8 3.32 0.80 1.88; Si(s) -0.65 -0.74 -0.01; Ni(s) 1.30 0.45 -0.81; Si(s) 1.30 2.60 0.06; Si(s) 3.25 -0.74 -0.01"}}, "run_times": ["a search for a fragment's poses with the learned potential PET-MAD (116 atoms): 493 s on 16 vCPUs (AMD EPYC).", "a search for a step's saddles with the learned potential PET-MAD (116 atoms): 822 s on 16 vCPUs (Intel Xeon).", "rev-vdW-DF2 search for a saddle and its ends in our DFT code, with the learned potential PET-MAD choosing the steps (116 atoms): 555 s on 16 vCPUs (AMD EPYC).", "rev-vdW-DF2 relaxation of a slab in our DFT code (108 atoms): 33 s on 16 vCPUs (AMD EPYC).", "rev-vdW-DF2 single point on a slab in our DFT code, with a search for lower electronic states, 3 runs (108 to 116 atoms): 26 to 365 s each on 16 vCPUs (AMD EPYC).", "r²SCAN+rVV10 single point on a slab in our DFT code, with a search for lower electronic states, 2 runs (108 to 116 atoms): 128 to 224 s each on 16 vCPUs (AMD EPYC).", "optB88-vdW single point on a slab in our DFT code, with a search for lower electronic states, 2 runs (108 to 116 atoms): 47 to 62 s each on 16 vCPUs (AMD EPYC).", "RPBE single point on a slab in our DFT code, with a search for lower electronic states, 2 runs (108 to 116 atoms): 45 to 64 s each on 16 vCPUs (AMD EPYC).", "searches for saddles and their ends with a learned potential, and not DFT (116 atoms): 21 s on one shared H100.", "rev-vdW-DF2 force constants of an adsorbate by finite differences in our DFT code, 2 runs (116 atoms): 535 to 558 s each on 16 vCPUs (AMD EPYC)."]}